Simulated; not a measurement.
{"formula": "Ge3Sb4O12", "space_group": "I-43d", "property": "band gap under pressure", "method": {"name": "r²SCAN, from cells of slightly less and more volume with the shape and atoms relaxed, at 0 K", "program": "dft", "known_error": "In our tests of r²SCAN on nine mostly stiff crystals without moments, the gap's dE/d ln V was on average 1.0 eV from the measured one and its dE/dP 7 meV per GPa, though a soft crystal's error per GPa can be many times that."}, "notes": ["The slopes leave out spin–orbit coupling, which can change them.", "The remaining notes are on the crystal's structure and ground state.", "The gap in r²SCAN is typically 20 to 30% too narrow, by our tests."], "values": {"gap_slope_with_pressure_meV_per_GPa": -29.8, "gap_slope_with_log_volume_eV": 1.09, "least_direct_gap_slope_with_log_volume_eV": 1.01, "hydrostatic_bulk_modulus_GPa": 36.5}, "structure": {"cell": {"a": 10.553}, "sites": [["Ge", "12a", 0.375, 0, 0.25], ["Sb", "16c", 0.0979, 0.0979, 0.0979], ["O", "48e", 0.0337, 0.1189, 0.6786]], "relaxed_in": "r²SCAN", "starting_structure": "a calculated one from the Materials Project"}, "ground_state": {"method": "r²SCAN", "program": "dft", "energy_above_hull_meV_per_atom": 8, "band_gap_eV": 4.01, "band_gap_with_spin_orbit_eV": 3.98, "magnetic_order": "none"}, "notes_on_the_results": {"notes": ["With 2% less and more volume (steps of 0.02 in ln V), and the shape and atoms relaxed, the pressure changes by +0.79 and −0.67 GPa, which is a bulk modulus of 36.5 GPa.", "The r²SCAN gap changes by −19 meV when squeezed and by +24 meV when stretched, so dE/d ln V is 1.09 eV and dE/dP is −29.8 meV per GPa.", "The least direct gap changes by −18 meV when squeezed and by +22 meV when stretched, so its dE/d ln V is 1.01 eV and its dE/dP is −27.6 meV per GPa."]}, "run_times": {"this_property": ["r²SCAN relaxation in a fixed cell, 3 runs (38 atoms, 4×4×4 k-mesh): from 20 s (2 steps) to 36 s (5 steps) on 16 vCPUs (AMD EPYC), summing to 90 s.", "r²SCAN single point with band energies, 3 runs (38 atoms, 3×3×3 k-mesh, bands at 9 k-points): 12 to 14 s each on 16 vCPUs (AMD EPYC), summing to 39 s.", "Together these used 34 vCPU-minutes."]}}